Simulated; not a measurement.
{"formula": "FeZn5", "space_group": "Cmmm", "property": "magnetocrystalline anisotropy and orbital moments", "method": {"name": "r²SCAN with spin–orbit coupling, in the projected form, by second variation, summed by tetrahedra", "program": "dft", "known_error": "On 20 ferromagnetic metals in our tests, given their measured structures and orders, it had the measured easy direction for 16 and the anisotropy constant within a factor of two for 10, but another order can reverse its sign. r²SCAN has no unique form for spins that can tilt. On 60 random magnets with small cells, in the DFT code but with smearing, older PAW data and coarser k-meshes, the spin–orbit part in its multicollinear form, which we trust less, differed from the projected form's by a median of 21%, and had the other sign for 6. In the projected form, second variation came within 10% of self-consistent runs for 56 of the 58 of those that had both."}, "notes": ["The anisotropy is for 0 K, and includes the dipolar energy. We haven't tested the orbital moments against measurements.", "An element's sites are numbered as they come in the structure.", "The remaining notes are on the crystal's structure and ground state.", "r²SCAN puts the magnetic metals Cr, Fe and Co too low in energy beside many of their compounds, so one that has been made can seem unstable, most of all where that element is among its competing phases.", "r²SCAN can give a metal moments that are too large, or that the real one lacks, and can choose the wrong order."], "caution": "Some of these results are doubtful; see the notes after them.", "structure": {"cell": {"a": 3.78, "b": 11.241, "c": 3.781}, "sites": [["Fe", "2a", 0, 0, 0], ["Zn", "2c", 0.5, 0, 0.5], ["Zn", "4i", 0, 0.3337, 0], ["Zn", "4j", 0, 0.1629, 0.5]], "relaxed_in": "r²SCAN", "starting_structure": "a calculated one from the Alexandria database"}, "values": {"anisotropy_constant_MJ_per_m3": 0.11, "anisotropy_energy_meV_per_magnetic_atom": 0.054, "easy_axis": "a", "hard_axis": "c", "direction_is_clear_of_the_k_point_error": true, "orbital_moments_μB": {"spins along a": {"Fe": 0.054, "Zn1": -0.001}, "spins along b": {"Fe": 0.063, "Zn1": -0.002}}}, "ground_state": {"method": "r²SCAN", "program": "dft", "energy_above_hull_meV_per_atom": 14, "magnetic_order": "antiferromagnetic"}, "notes_on_the_results": {"notes": ["In the calculated order, spins are parallel out to 5.35 Å, and opposed in all of the Fe–Fe pairs at 5.93 Å and in all at 7.03 Å. The real crystal's pattern can be another.", "Spin–orbit coupling is added to the collinear state by second variation. In r²SCAN the spin moments within atomic spheres are Fe ±2.53, Zn1 ±0.05, Zn2 ±0.03 μB.", "The easiest direction is a. Spins along b cost 0.054 meV per magnetic atom more, and along c, the hardest, 0.113. The barrier between the first two is K = 0.108 MJ/m³, to within about 0.018 from the k-points and how they are summed.", "In meV per magnetic atom, the energy along b less that along a is made of +0.0170 from spin–orbit coupling in second variation with smearing, +0.0027 from removing the smearing and +0.0347 from the dipolar fields between the atoms (without a sample's shape). Half the change in each element's spin–orbit energy is Fe −0.0462, Zn +0.0616. That splits what two elements cause together equally between them, and would add up to the first part if second order were exact.", "Orbital moments are means over a site's atoms, projected on orthogonalised (Löwdin) atomic orbitals, in second variation, and positive where parallel to the atom's spin.", "The elements' parts nearly cancel, so second variation may be far off a self-consistent result.", "The dipolar part is summed over the spin density of the run without spin–orbit coupling. It leaves out each atom's field on itself, taking an atom to be all the points that lie nearest to it. With touching spheres as the atoms, it would be +0.0341 meV per magnetic atom, in place of +0.0347.", "In its projected form, r²SCAN sees the spin density only along the direction that is being tested, so a tilt of the spins away from that direction has no exchange field.", "The finest k-mesh has 2,592 points. The directions' energies are summed on it by tetrahedra, which have no smearing but converge more slowly with the k-mesh. The density, the spin and orbital moments and the elements' shares have a Gaussian smearing of 0.1 eV. The PAW data and the cutoff, of 561 eV, are the defaults of the DFT code."]}, "run_times": {"this_property": ["r²SCAN single point (12 atoms, 324 k-points, spin-polarised): 12 s on 8 vCPUs (Intel Xeon).", "NumPy and SciPy, dipolar sum over the spin density: 3 s on 8 vCPUs (Intel Xeon).", "r²SCAN single point with force-theorem magnetic anisotropy, continued from the converged state (12 atoms, 324 k-points, 2,592-point k-mesh for the non-self-consistent bands, spin-polarised): 3.2 min on 8 vCPUs (Intel Xeon).", "Together these used 28 vCPU-minutes."]}}